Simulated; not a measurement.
{"formula": "CaMoO4", "space_group": "C2/m", "property": "lattice thermal conductivity", "of": {"temperature_K": 300}, "method": {"name": "harmonic phonons by finite displacements in r²SCAN", "program": "Our DFT code for the forces and phonopy 4.13 for the interpolation, with our own scripts for the force constants and sums", "known_error": "In our tests of r²SCAN, 11 of 136 crystals with a measured structure had an imaginary mode, and in 7 crystals whose lowest mode was at 20i to 73i cm⁻¹, VASP's lay within 9 cm⁻¹ of it."}, "notes": ["Wavevectors q are in the reciprocal axes of the conventional cell.", "The remaining notes are on the crystal's structure and ground state.", "In a wide-gap oxide of Ti, V, Nb, Ta, Mo or W, the gap in r²SCAN is typically 0 to 15% below the measured edge of absorption, by our tests."], "caution": "Some of these results are doubtful; see the notes after them.", "structure": {"cell": {"a": 10.997, "b": 10.059, "c": 7.465, "beta": 103.58}, "sites": [["Ca", "4g", 0, 0.1879, 0], ["Ca", "4i", 0.2117, 0, 0.3663], ["Mo", "4h", 0, 0.25, 0.5], ["Mo", "4i", 0.2684, 0, 0.9029], ["O", "4i", 0.1453, 0, 0.0316], ["O", "4i", 0.202, 0, 0.6658], ["O", "8j", 0.0445, 0.1551, 0.3218], ["O", "8j", 0.1272, 0.3491, 0.6037], ["O", "8j", 0.1418, 0.3566, 0.0397]], "relaxed_in": "r²SCAN", "starting_structure": "a guess, made by putting other elements into another crystal's structure, and relaxing or resizing it with learned potentials"}, "values": {"conductivity_W_per_m_K": null}, "ground_state": {"method": "r²SCAN", "program": "our DFT code", "energy_above_hull_meV_per_atom": 70, "magnetic_order": "none"}, "notes_on_the_results": {"notes": ["No conductivity was calculated, since the Boltzmann equation needs every phonon to be real.", "There are imaginary modes at 3 of the 6 wavevectors that were calculated. The lowest calculated mode is 38i cm⁻¹ at the zone-boundary point q = (1, 0, 0). It has 88% of its kinetic energy on O and 11% on Mo. O moves furthest. So the crystal would distort at 0 K, unless zero-point motion prevents it. Heat can make such a structure stable, which harmonic phonons can't show.", "The remaining notes are on the crystal's structure and ground state.", "The crystal lies 70 meV per atom above another structure of this formula, a measured one (COD 1570754) in space group I4_1/a."]}, "run_times": {"this_property": ["Our DFT code, r²SCAN single point (24 atoms, 32 k-points): 31 s on 4 vCPUs (AMD EPYC).", "Our DFT code, r²SCAN single point, 176 runs: from 7 s (24 atoms, 32 k-points) to 43 s (48 atoms, 16 k-points) on 16 vCPUs (AMD EPYC), summing to 62 min.", "Our DFT code, r²SCAN DFPT permittivity and Born charges with their ground state (24 atoms, 24 k-points, further k-points of its own for the field's response): 18 s on 16 vCPUs (AMD EPYC).", "phonopy, phonon spectrum and thermal properties from given force constants (24 atoms): 5 s on 4 vCPUs (AMD EPYC).", "phonopy, phonon density of states from given force constants (24 atoms): 3 s on 4 vCPUs (AMD EPYC).", "Together these used 17 vCPU-hours."]}}